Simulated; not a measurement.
{"formula": "Sr2VO4", "space_group": "P2_1/c", "property": "band gap", "method": {"name": "HSE06, without phonons or spin–orbit coupling", "program": "dft", "known_error": "In our tests on seven magnetic oxides of Ti or V, HSE06's gap was 0.9 to 2.2 eV wider than the measured one."}, "notes": ["Excitations within a partly filled d shell can absorb light far below this gap.", "Coordinates of k are in the reciprocal axes of the conventional cell.", "The remaining notes are on the crystal's structure and ground state.", "r²SCAN+U can choose the wrong magnetic order, or give one to a crystal that really has none.", "A U can give moments to a compound with one d electron that really has none, as it does the metal SrVO₃, and VO₂, whose ions really pair."], "caution": "The crystal's structure or ground state is in some doubt; see the notes after the results.", "structure": {"cell": {"a": 5.978, "b": 7.307, "c": 10.887, "beta": 116.88}, "sites": [["Sr", "4e", 0.012, 0.0061, 0.2996], ["Sr", "4e", 0.2965, 0.6536, 0.568], ["V", "4e", 0.3513, 0.218, 0.5835], ["O", "4e", 0.1404, 0.1641, 0.1332], ["O", "4e", 0.2694, 0.5148, 0.0719], ["O", "4e", 0.2783, 0.1619, 0.9249], ["O", "4e", 0.3159, 0.7398, 0.814]], "relaxed_in": "r²SCAN+U (U = 1 eV on V)", "starting_structure": "a guess, made by putting other elements into another crystal's structure, and relaxing or resizing it with learned potentials"}, "values": {"band_gap_eV": 2.81, "gap_type": "indirect, but nearly direct", "valence_top_at": "Γ", "conduction_bottom_at": "zone-boundary point k = (0, 0, 0.5)", "least_direct_gap_eV": 2.82, "least_direct_gap_at": "zone-boundary point k = (0, 0, 0.5)", "sizes_of_the_largest_moments_within_atomic_spheres_μB": {"V": 0.69}}, "measured": ["Measured on Sr2VO4 (I4/mmm): band gap 0.2 eV (film, optical conductivity)."], "ground_state": {"method": "r²SCAN+U", "program": "dft", "energy_above_hull_meV_per_atom": 20, "band_gap_eV": 1.2, "magnetic_order": "antiferromagnetic", "kind_of_order_is_decided_in_this_method": false}, "notes_on_the_results": {"notes": ["The remaining notes are on the crystal's structure and ground state.", "Another structure of this formula, a measured one (COD 1008477) in space group I4/mmm, lies 20 meV per atom below the crystal.", "The magnetic order is undecided, since the lowest states are too close to rank with confidence.", "The gap depends on the order: in r²SCAN+U and on the same k-points, another state, with a net moment of 1.0 μB per formula unit, has a gap that is 0.17 eV narrower."]}, "run_times": {"this_property": ["HSE06 single point with band energies (28 atoms, 24 k-points, bands at 7 k-points, spin-polarised): 2.7 min on 16 vCPUs (AMD EPYC)."]}}